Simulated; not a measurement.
{"formula": "Zr4Ir2N", "space_group": "Fd-3m", "property": "phonon-limited electrical resistivity", "method": {"name": "An attempt at harmonic phonons and their coupling to the electrons by linear response in PBEsol, with spin–orbit coupling", "program": "dft", "known_error": "In our tests on 16 heavy metals it gave 0.6 to 1.3 times the measured resistivities, and typically 0.85 times."}, "notes": ["The second relaxation has no spin–orbit coupling.", "It's in PBEsol since we don't run r²SCAN's linear response with spin–orbit coupling."], "values": {"resistivity_300K_microohm_cm": null}, "structure": {"origin_choice": 2, "cell": {"a": 12.423}, "sites": [["Zr", "16c", 0, 0, 0], ["Zr", "48f", 0.4414, 0.125, 0.125], ["Ir", "32e", 0.2159, 0.2159, 0.2159], ["N", "16d", 0.5, 0.5, 0.5]], "relaxed_in": "r²SCAN", "starting_structure": "a calculated one from the Materials Project"}, "ground_state": {"method": "r²SCAN", "program": "dft", "energy_above_hull_meV_per_atom": 0, "magnetic_order": "none"}, "notes_on_the_results": {"notes": ["No value is given. In PBEsol it has an imaginary harmonic phonon, of 4.8i meV at Γ. The crystal may distort, or be held by its atoms' own motion, or the functional may be wrong. A mode this small can also come from too few k-points. Over the three modes of that frequency, Ir has 57% of the atoms' mean square displacement and Zr 40%. Of the mean square motion between Ir and its nearest neighbours (Zr), 15% is along the bonds and the rest across them. For the linear response, the crystal was first relaxed again in PBEsol, where its volume is 2.5% smaller."]}, "run_times": {"this_property": ["PBEsol single point, 2 runs (28 atoms): 12 s (3×3×3 k-mesh) and 44 s (6×6×6 k-mesh) on 4 vCPUs (Intel Xeon).", "PBEsol relaxation (28 atoms, 5×5×5 k-mesh, 5 steps): 23 s on 16 vCPUs (Intel Xeon).", "PBEsol+SOC DFPT electron–phonon coupling with its ground state, Boltzmann resistivity and Eliashberg equations, stopped early after an imaginary phonon (28 atoms, 108 k-points, 4-point q-mesh): 50 min on 60 vCPUs (Intel Xeon).", "Together these used 50 vCPU-hours."]}}